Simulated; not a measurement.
{"formula": "SrLaGaO4", "space_group": "I4mm", "property": "point defect", "of": {"defect": "Pr on La's site"}, "method": {"name": "HSE06 supercell at one k-point, with the atoms held where r²SCAN left them after a search in PBEsol, and corrected for its size, with the 4f electrons of Pr held in the core, as many as Pr³⁺ has", "program": "VASP 6.6.1, with our DFT code for the band gap and the permittivities, and pydefect 0.10.1 for the correction", "known_error": "This sort of defect wasn't checked systematically, but donors' levels deeper than 0.1 eV were 0.3 eV from measured ones on average, and anion vacancies' 0.5 eV; any level at which the 4f shell of Pr gains or loses an electron is missing, and so is any charge that needs one."}, "notes": ["Charges from +4 to −2 were calculated, in a supercell of 63 atoms whose images lie 10.3 Å apart. There, at one mean-value k-point, away from Γ, VASP relaxed 22 defect structures with PBEsol, and then, with r²SCAN, the best at each charge that the defect held. A relaxation stops, often at its first step in the second functional, once it is predicted to gain under 4 meV more in the first or 8 meV in the second, and that gain is counted. One that runs out of steps may have up to 50 meV left. The size correction (after Kumagai and Oba) uses a static permittivity of 21 to 29 by axis.", "An electron that might trap itself beside it wasn't sought. This Pr has no valence electron left to give once the defect's charge is 0, so at +2 the further holes are on the host's atoms. Only the nearest neighbours are listed, so longer bonds may be left out.", "The remaining notes are on the crystal's structure and ground state.", "The gap in r²SCAN is typically 20 to 30% too narrow, by our tests."], "caution": "Some of these results are doubtful; see the notes after them.", "structure": {"cell": {"a": 3.849, "c": 12.575}, "sites": [["Sr", "2a", 0, 0, 0], ["La", "2a", 0, 0, 0.2836], ["Ga", "2a", 0, 0, 0.6353], ["O", "2a", 0, 0, 0.4739], ["O", "2a", 0, 0, 0.8068], ["O", "4b", 0, 0.5, 0.147]], "relaxed_in": "r²SCAN", "starting_structure": "a calculated one from the Materials Project"}, "values": {"host_band_gap_eV": 4.79, "stable_charges": null, "transition_levels": [{"charges": "+2/0", "above_valence_band_eV": null, "below_conduction_band_eV": null}]}, "ground_state": {"method": "r²SCAN", "program": "our DFT code", "energy_above_hull_meV_per_atom": 0, "magnetic_order": "none"}, "notes_on_the_results": {"notes": ["VASP then ran HSE06 on three of the defect's structures and on the perfect cell, with the atoms held. Those are the states that were stable in r²SCAN or might become so, and the hybrid hasn't tested any other charge. The valence-band top is the perfect cell's highest level, moved by r²SCAN's step from its k-point to the true top, and the gap of 4.8 eV is HSE06's by our DFT code.", "The study in r²SCAN has these doubts. A hole traps itself beside it by 0.63 eV, and in the perfect crystal by 0.59 eV, so the defect hardly binds it, and the energy and levels at a charge of +1 aren't counted. Whether a charge more positive than 0 is stable isn't known, since that turns on an energy that this method can't give. The hybrid ran only on its structures, so a level beside a charge of +1 isn't settled here either.", "As the Fermi level rises through the gap, the defect's charge seems to go from +2 to 0. (+2/0) isn't settled, and came out 0.49 eV above the valence-band top and 4.30 eV below the conduction-band bottom. It takes more than one electron at once (negative U), and there the charge +1 lies 0.10 eV higher. No negative state was found to be stable in the gap.", "Counting from the valence-band top, the study from r²SCAN's energies, in the same gap, has (+2/+1) unsettled at 0.02 eV; (+1/0) at 0.63 eV. That study's energy at a charge of +1 isn't plain r²SCAN's, whose self-interaction tends to spread a carrier. The trapped hole's energy is taken from its orbital, as calculated in the same structure without that carrier. Not all of that study's levels are settled.", "At a charge of 0, it has 9 O at 2.40 to 2.73 Å, where La had 9 O at 2.39 to 2.74 Å. At a charge of +2, it has 9 O at 2.34 to 2.81 Å, where La had 9 O at 2.39 to 2.74 Å, and one O atom has moved 2.0 Å towards the defect's site, and two O have formed a bond of 1.48 Å.", "At a charge of +2, HSE06 leaves a force of 0.8 eV/Å, net of any in the perfect cell, on an atom, so that state might gain up to some tenths of an eV by relaxing. With self-interaction taken out, the study in r²SCAN traps a hole 0.63 eV from the valence-band top, at a charge of +1. Methods can differ by half an eV or more on such a carrier, even on one structure.", "The 4f electrons of Pr are held in the core, so any band edge, level or trapping that they would bring is left out. Much of the conduction-band bottom lies on La, whose 4f levels r²SCAN misplaces, so the defect's levels are less sure than usual.", "HSE06 often makes so wide a gap too narrow, by a few tenths of an eV or, in the widest, by over 2 eV, so levels may lie further from one edge or both than is given, and one just inside the true gap may be missed."]}, "run_times": {"this_property": ["Our DFT code, r²SCAN single point (7 atoms, 100 k-points): 5 s on 4 vCPUs (Intel Xeon).", "Our DFT code, HSE06 single point with band energies (7 atoms, 75 k-points, bands at 4 k-points): 23 s on 16 vCPUs (Intel Xeon).", "Our DFT code, r²SCAN single point with band energies (7 atoms, 243 k-points, bands at 4 k-points): 5 s on 4 vCPUs (Intel Xeon).", "Our DFT code, r²SCAN DFPT Γ-point phonons, permittivity and Born charges with their ground state (7 atoms, 100 k-points, further k-points of its own for the field's response): 29 s on 4 vCPUs (AMD EPYC).", "pydefect, finite-size charge corrections, 27 runs: 2 to 5 s each on 4 vCPUs, summing to 70 s.", "Its runs, timed or not, include those on the perfect crystal, and the semilocal search for the defect's structures."]}}